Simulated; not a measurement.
{"formula": "AgIn3P2Te2", "space_group": "P-4m2", "property": "lattice thermal conductivity", "of": {"temperature_K": 600}, "method": {"name": "the phonons' Boltzmann equation with three-phonon, four-phonon and isotope scattering, and wave-like tunnelling between branches, on forces from r²SCAN+rVV10", "program": "The DFT code, phono3py 4.13 and FourPhonon 1.3, with our own scripts for the force constants", "known_error": "In our tests near 300 K, some in PBEsol, crystals that were too anharmonic for this method or had imaginary modes came out at 0.3 to 4 times the measured value."}, "notes": ["The crystal is taken as perfectly ordered, and any mixing of its elements on one kind of site, as in a solid solution, would usually lower the conductivity, and greatly if their masses differ widely.", "An element's sites are numbered in the order in which the structure lists them.", "Wavevectors q are in the reciprocal axes of the conventional cell.", "The values leave out spin–orbit coupling.", "The remaining notes are on the crystal's structure and ground state.", "The ground state's two gaps alone don't show whether spin–orbit coupling has inverted the bands.", "r²SCAN+rVV10 puts Cu's and Ag's filled d levels too high, so such a compound's gap is typically 0.6 to 1.1 eV too narrow, and can close.", "With spin–orbit coupling a gap in r²SCAN+rVV10 is usually too narrow, unless the bands are inverted, so it needn't be nearer the real one than the gap without."], "caution": "Some of these results are doubtful; see the notes after them.", "structure": {"cell": {"a": 4.301, "c": 12.629}, "sites": [["Ag", "1a", 0, 0, 0], ["In", "1d", 0, 0, 0.5], ["In", "2f", 0.5, 0.5, 0.2755], ["P", "2g", 0, 0.5, 0.3877], ["Te", "2g", 0, 0.5, 0.8642]], "relaxed_in": "r²SCAN+rVV10", "starting_structure": "a calculated one, made by putting other elements into a structure from the Materials Project or the Crystallography Open Database and relaxing it with the learned potential PET-OMat"}, "values": {"conductivity_W_per_m_K": null}, "ground_state": {"method": "r²SCAN+rVV10", "program": "dft", "energy_above_hull_meV_per_atom": 25, "magnetic_order": "none"}, "notes_on_the_results": {"notes": ["The conductivity isn't settled, since at 600 K the calculated widths of its phonons are on average 8.5% of their frequencies, and we trust this perturbation theory only up to 8%. Without four-phonon scattering, whose calculated rates are unsure once they are so high, the mean width would be 5.2%. The fitted force constants give no imaginary phonon.", "The solution itself came to 0.88 W/(m K), as a mean over directions. That and the figures below may be far off, and count as no values. In our tests, crystals that were too anharmonic mostly came out at 0.4 to 0.9 times their measured conductivities, but CuI at 4 times. The force constants were fitted to the forces in 140 randomly displaced supercells, with Born charges found by perturbation theory with r²SCAN.", "By direction, the solution came to 1.06 W/(m K) in the plane of a and b, and 0.52 along c.", "The heat capacity is 1.40 MJ/(m³ K). In displacements as large as classical thermal motion's, the cubic forces are 28% of the harmonic ones. The strongest bonds set that figure, which says little of a loosely held atom. Over all the modes, most of which carry little heat, the phonons' widths are on average 8.5% of their frequencies, and would be 5.2% without four-phonon scattering. Four-phonon collisions make 44% of the scattering of those that carry the heat.", "Half of the heat is carried by phonons below 48 cm⁻¹, and nine tenths below 94, in a spectrum that reaches 329 and whose widest gap runs from 188 to 287. Half is carried by free paths of over 5.9 nm, in modes that hold 3.5% of the heat capacity. Half is carried by phonons that are faster than 1.4 km/s, and half by those that live longer than 4.4 ps. These medians follow whichever modes still carry the heat, so more scattering can raise them. Those figures are of the mean over directions. In the worst one, half of the heat is carried by modes that hold 0.06% of the heat capacity, and the carriers' velocities have a median component that way of 1.6 km/s, and their lifetimes a median of 28 ps. In the best, those are 2.6%, 1.1 km/s and 4.3 ps.", "By frequency, in steps of 20 cm⁻¹ from zero, the shares of the heat are 27, 15, 21, 20, 8, 2 and 2%, with 5% above 140. By branch, counted from the lowest at each wavevector, the first 6 carry 11, 17, 9, 8, 9 and 8%, and the other 18 together 37%.", "These are the 8 modes with the largest shares of the heat on this mesh of 1,445 wavevectors, each with its number of equivalent wavevectors, its frequency, speed and lifetime, and their joint share: branch 2 at q = (1/17, 0, 0), ×4, 9 cm⁻¹, 2.2 km/s, 97 ps, 5.1%; branch 2 at q = (1/17, 0, 1/5), ×8, 12 cm⁻¹, 1.7 km/s, 61 ps, 3.7%; branch 3 at q = (0, 0, 1/5), ×2, 20 cm⁻¹, 3.7 km/s, 34 ps, 3.3%; branch 1 at q = (1/17, 0, 0), ×4, 7 cm⁻¹, 1.4 km/s, 130 ps, 3.0%; branch 1 at q = (1/17, 1/17, 0), ×4, 11 cm⁻¹, 1.9 km/s, 56 ps, 2.0%; branch 1 at q = (1/17, 1/17, 1/5), ×8, 12 cm⁻¹, 1.4 km/s, 45 ps, 1.6%; branch 1 at q = (1/17, 0, 1/5), ×8, 12 cm⁻¹, 1.5 km/s, 28 ps, 1.3%; branch 2 at q = (0, 0, 1/5), ×2, 10 cm⁻¹, 1.8 km/s, 43 ps, 0.9%. The modes nearest Γ also stand for the longer waves that the mesh misses, so their shares, and those of the lowest frequencies, depend on the mesh. The four-phonon rates are sampled at random, so the lifetime and share of a mode that is scattered mostly that way can be far off.", "It would be 92% higher without four-phonon scattering, the same with one isotope of each element, and 1% lower by relaxation times, which treat every collision as resisting the flow. The rise without four-phonon scattering is more than those collisions' share suggests, partly since it rests on modes with little other scattering, which are sampled coarsely. Tunnelling between modes gives 14% of it, or 0.12 W/(m K), which is left out of the shares of the heat above. Our own correction for the longest sound waves, which phono3py's mesh samples poorly, gives 8% of the conductivity. In grains of 100 nm, whose walls scatter every phonon, it is 0.74 W/(m K), or 84% as much. Of the heat in those grains, tunnelling aside, half is carried below 55 cm⁻¹ and nine tenths below 102, and the lowest three branches carry 28%. With the bulk crystal's tunnelling, the conductivity within such a grain is 0.92 W/(m K) along a, 0.92 along b and 0.38 along c. Tunnelling isn't calculated again for the mean values without four-phonon scattering, with one isotope of each element and in grains, but is held at 0.12 W/(m K).", "By the fitted force constants, the lowest optical mode at Γ is 23 cm⁻¹, moving the atoms mostly perpendicular to c, with 41% of its kinetic energy on Ag, 36% on Te and 20% on In (16% on In2); and the lowest mode of the waves that double the cell, at X, is 12 cm⁻¹, moving the atoms mostly perpendicular to c, with 55% of its kinetic energy on Ag and 45% on Te. Under 40 cm⁻¹ the fit can be off by tens of cm⁻¹, and can hide a weak instability.", "At 600 K its phonons are strongly damped. Heat then also shifts their frequencies, which is left out, and can change the value by a third or more.", "A separate calculation of its harmonic spectrum, by frozen waves, found no imaginary mode at its own wavevectors."]}, "run_times": {"this_property": ["Drawing of randomly displaced supercells: 1 s on 4 vCPUs (Intel Xeon).", "r²SCAN+rVV10 single point, 144 runs: from 12 s (24 atoms, 24 k-points) to 56 s (40 atoms, 48 k-points) on 16 vCPUs, summing to 56 min.", "r²SCAN DFPT permittivity and Born charges with their ground state (8 atoms, 144 k-points, 1,125-point k-mesh for the density and further k-points of its own for the field's response): 57 s on 16 vCPUs (AMD EPYC).", "phono3py and FourPhonon, phonon Boltzmann transport with three-phonon scattering and randomly sampled four-phonon processes, after a fit of force constants to given forces (8 atoms, 1,445 three-phonon q-points): 3.0 min on 16 vCPUs (Intel Xeon).", "Together these used 16 vCPU-hours."]}}